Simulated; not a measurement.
{"formula": "AgF", "space_group": "Pmmn", "property": "plasma frequency and Fermi velocity", "method": {"name": "r²SCAN", "program": "The DFT code and BoltzTraP2 26.3.1", "known_error": "In our tests on 28 metals, its plasma frequencies missed the measured ones by 13% in the median and were mostly too high, most of all in the magnets Fe and FeSn, at 1.7 and 2.6 times the measured."}, "notes": ["BoltzTraP2 interpolated the bands from 1452 irreducible k-points. The sums over the Fermi surface are at 300 K, without spin–orbit coupling. The plasma frequency is Drude's, unscreened. All electrons are taken to have one mean free path λ, which isn't calculated. Correlations that make electrons heavier are left out.", "The remaining notes are on the crystal's structure and ground state.", "r²SCAN puts Cu's and Ag's filled d levels too high, so such a compound's gap is typically 1 to 2 eV too narrow, and can close."], "caution": "Some of these results are doubtful; see the notes after them.", "structure": {"origin_choice": 2, "cell": {"a": 3.189, "b": 14.576, "c": 3.692}, "sites": [["Ag", "2a", 0.25, 0.25, 0.0314], ["Ag", "4e", 0.25, 0.589, 0.2608], ["F", "2b", 0.25, 0.75, 0.4839], ["F", "4e", 0.25, 0.0799, 0.2394]], "relaxed_in": "r²SCAN", "starting_structure": "a calculated one from the Alexandria database"}, "values": {"plasma_frequency_eV": 0.76, "rms_fermi_velocity_1e5_m_per_s": 2.03, "resistivity_times_mean_free_path_1e-16_ohm_m2": 221, "lowest_plasma_frequency_eV": 0.61, "highest_plasma_frequency_eV": 0.87, "resistivity_times_mean_free_path_along_best_axis_1e-16_ohm_m2": 151, "resistivity_times_mean_free_path_along_worst_axis_1e-16_ohm_m2": 545}, "ground_state": {"method": "r²SCAN", "program": "dft", "energy_above_hull_meV_per_atom": 14, "magnetic_order": "none"}, "notes_on_the_results": {"notes": ["The plasma frequency is 0.87 eV along c, 0.78 along a and 0.61 along b, with a root mean square of 0.76. On their own k-mesh, these sums have 0.078 states per eV and atom at the Fermi level.", "The resistivity times λ is 151 × 10⁻¹⁶ Ω m² along c, 197 along a and 545 along b, with a harmonic mean of 221.", "In this method it has few carriers, whose number rests on a slight overlap of the bands, so these figures are only rough.", "The remaining notes are on the crystal's structure and ground state.", "The crystal lies 14 meV per atom above another structure of this formula, one from our own calculations in space group P6_3/mmc."]}, "run_times": {"this_property": ["r²SCAN single point with band energies, 8 runs (12 atoms, 252 k-points): from 9 s (bands at 320 k-points) to 23 s (bands at 726 k-points) on 16 vCPUs, summing to 2.3 min.", "BoltzTraP2, band interpolation and Boltzmann transport, 4 runs (12 atoms, 8 bands): from 4 s (102 irreducible k-points) to 18 s (1,452 irreducible k-points) on 4 vCPUs (AMD EPYC), summing to 32 s.", "Together these used 39 vCPU-minutes."]}}